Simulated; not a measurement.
{"formula": "Y2NiCuC", "space_group": "P4/mmm", "property": "Bader charges", "method": {"name": "r²SCAN, with Bader's analysis of the density", "program": "our DFT code", "known_error": "In our tests on over 100 crystals, our DFT code's and VASP's mean charges of an element differed by 0.01 e in the median, and by about 0.3 e at most, in perchlorates, where our DFT code's match a calculation with all the electrons."}, "notes": ["A Bader charge is not an oxidation state: in a salt it's usually smaller, and in an alloy it also counts how the atoms share the space.", "Our own script averages the atoms' charges, and gives any maximum of the density on a bond between two like atoms of a non-metal or metalloid to those atoms.", "Electrons between the atoms, as in an electride, count as an atom's unless the density has a maximum there."], "values": {"mean_charges_e": {"Y": 1.66, "Ni": -0.34, "Cu": -1.35, "C": -1.63}, "mean_basin_volumes_Å3": {"Y": 15.8, "Ni": 17.3, "Cu": 25.9, "C": 13.3}}, "structure": {"cell": {"a": 4.943, "c": 3.612}, "sites": [["Y", "2e", 0, 0.5, 0.5], ["Ni", "1a", 0, 0, 0], ["Cu", "1c", 0.5, 0.5, 0], ["C", "1b", 0, 0, 0.5]], "relaxed_in": "r²SCAN", "starting_structure": "a calculated one from the Alexandria database"}, "ground_state": {"method": "r²SCAN", "program": "our DFT code", "energy_above_hull_meV_per_atom": 57, "magnetic_order": "none"}, "run_times": {"this_property": ["Our DFT code, r²SCAN single point with Bader charges (5 atoms, 980 k-points): 14 s on 4 vCPUs (AMD EPYC)."]}}